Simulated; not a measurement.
{"formula": "Pb3(AsO4)2", "space_group": "R-3m", "property": "orbital make-up of the electronic states", "method": {"name": "r²SCAN, with Löwdin's projections of the states", "program": "our DFT code", "known_error": "In our tests on 61 crystals, our DFT code and VASP agreed within 0.05 eV on a centre and 1 point on a share nine times in ten, but another choice of orbitals often changes a share by 10 to 60% of itself, and typically moves a centre by 0.1 eV, or by 0.3 for an early metal's d and 0.7 for a metal's p."}, "notes": ["Our DFT code projects the states on free atoms' orbitals, made orthogonal by Löwdin's method, and our own script averages over energy, so counts and shares are approximate.", "A shell's centre is the mean energy of the middle 80% of its filled states, over all its element's atoms, and its marks are the means around their 10% and 90% points. Its count includes its share of the bonds, so a formally empty shell has one too.", "What a shell has below the lowest energy that is counted, as in the 2s bands of N, O and F, is left out, so its count can be short.", "Energies are from the valence-band top, and states are counted down to −12 eV, or −17 for Pb 6s and As 4s. A shell may have gaps between its marks, so its centre is a mean and needn't be a level. Weight in a distant band can pull a mark far out, and the centre too.", "The shares of the highest filled and the lowest empty state are means over any states that are degenerate with them. Those within 0.3 eV can differ, since a flatter band nearby can outweigh that state.", "The rest of the states lies in shells that aren't named, such as most elements' outer s, or in no orbital, as between the atoms.", "These states are calculated without spin–orbit coupling, which would split Pb 6p.", "The remaining notes are on the crystal's structure and ground state.", "The gap in r²SCAN is typically 20 to 30% too narrow, by our tests.", "With spin–orbit coupling a gap in r²SCAN is usually too narrow, so it needn't be nearer the real one than the gap without."], "structure": {"cell": {"a": 5.658, "c": 20.4}, "sites": [["Pb", "3a", 0, 0, 0], ["Pb", "6c", 0, 0, 0.2069], ["As", "6c", 0, 0, 0.4044], ["O", "6c", 0, 0, 0.3219], ["O", "18h", 0.1703, 0.8297, 0.0989]], "relaxed_in": "r²SCAN", "starting_structure": "a calculated one from the Materials Cloud three-dimensional crystals database, as copied in the data set Massive Atomic Diversity"}, "values": {"filled_shells": {"Pb 6s": {"electrons_per_atom": 1.9, "centre_eV": -5.31, "lower_mark_eV": -7.8, "upper_mark_eV": -0.8}, "Pb 6p": {"electrons_per_atom": 0.8, "centre_eV": -3.42, "lower_mark_eV": -6.5, "upper_mark_eV": -1.7}, "As 4s": {"electrons_per_atom": 0.5, "centre_eV": -8.36, "lower_mark_eV": -9.0, "upper_mark_eV": -6.3}, "As 4p": {"electrons_per_atom": 1.2, "centre_eV": -4.69, "lower_mark_eV": -6.1, "upper_mark_eV": -3.1}, "O 2p": {"electrons_per_atom": 5.0, "centre_eV": -2.45, "lower_mark_eV": -6.1, "upper_mark_eV": -0.9}}, "shares_within_0.3_eV_of_the_valence_band_top_percent": {"O 2p": 76, "Pb 6s": 21, "Pb 6p": 1, "the rest": 2}, "shares_within_0.3_eV_of_the_conduction_band_bottom_percent": {"Pb 6p": 68, "O 2p": 12, "As 4s": 3, "As 4p": 2, "Pb 6s": 2, "the rest": 14}, "shares_of_the_highest_filled_state_percent": {"O 2p": 76, "Pb 6s": 21, "Pb 6p": 1, "the rest": 1}, "shares_of_the_lowest_empty_state_percent": {"Pb 6p": 70, "O 2p": 7, "As 4p": 3, "As 4s": 2, "Pb 6s": 2, "the rest": 16}}, "ground_state": {"method": "r²SCAN", "program": "our DFT code", "energy_above_hull_meV_per_atom": 22, "magnetic_order": "none"}, "notes_on_the_results": {"notes": ["The remaining notes are on the crystal's structure and ground state.", "The crystal lies 22 meV per atom above another structure of this formula, a measured one (COD 8103732) in space group P2_1/c."]}, "run_times": {"this_property": ["Our DFT code, r²SCAN single point with density of states (13 atoms, 6×6×6 k-mesh, 12×12×12 k-mesh for the density of states): 12 s on 16 vCPUs (AMD EPYC)."]}}